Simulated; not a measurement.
{"material": "amorphous Zn₃₅In₃₃Ga₃₂ oxide", "nominal_atomic_percent": {"Ga": 13.76, "In": 14.19, "O": 56.99, "Zn": 15.05}, "how_its_cells_were_made": "The learned potential PET-MAD-S 1.6 cooled 6 melts of about 100 atoms (starting temperature 2900 to 3600 K) at 64 to 220 K/ps, with its pressure corrected to DFT's, to 45% of their starting temperature, and then to 300 K in a few ps. VASP, in r²SCAN+rVV10 without spin, then relaxed each glass's atoms and volume at 0 K. Springs kept the hot anions from pairing. So fast a quench leaves more disorder than a real glass has, and the composition may really crystallise or unmix.", "cell": "Number 4 of 6. One cell's values scatter about the glass's.", "atoms_in_the_cell": {"Ga": 14, "In": 14, "O": 57, "Zn": 15}, "structure": {"method": "A learned potential's quench, last relaxed in r²SCAN+rVV10 by our DFT code.", "cubic_cell_side_angstrom": 10.7, "positions_angstrom": {"Ga": [[1.72, 5.2, 6.3], [6.23, 0.31, 7.99], [1.06, 6.95, 0.68], [3.53, 0.31, 10.69], [7.94, 3.62, 0.76], [4.8, 4.32, 3.47], [5.86, 5.82, 1.0], [6.23, 8.81, 10.32], [2.48, 5.77, 9.01], [4.46, 2.52, 5.91], [8.29, 0.17, 5.47], [4.84, 5.58, 6.14], [3.67, 8.35, 4.98], [3.87, 7.39, 2.36]], "In": [[0.88, 10.38, 5.22], [0.97, 9.7, 1.68], [6.29, 9.47, 2.43], [10.27, 4.31, 9.16], [8.86, 7.24, 0.8], [0.98, 6.64, 3.69], [7.95, 4.92, 3.56], [3.84, 0.78, 3.23], [2.93, 3.84, 0.98], [8.52, 8.86, 7.91], [5.01, 3.37, 9.01], [4.03, 8.21, 7.98], [7.19, 5.93, 8.62], [6.91, 7.54, 5.18]], "O": [[8.76, 4.03, 5.24], [0.54, 8.94, 3.61], [7.94, 7.13, 6.92], [6.48, 4.56, 10.44], [0.48, 6.37, 5.69], [3.58, 2.9, 2.86], [7.52, 9.13, 4.05], [7.09, 10.09, 6.62], [3.56, 1.05, 5.21], [7.49, 6.05, 1.83], [1.23, 0.76, 6.95], [5.15, 10.18, 0.33], [4.24, 2.09, 10.69], [9.68, 9.6, 5.83], [5.8, 0.79, 2.6], [3.07, 6.89, 4.05], [1.26, 3.51, 5.69], [5.38, 7.65, 1.24], [4.99, 7.66, 6.13], [5.96, 5.73, 4.54], [8.78, 6.7, 4.38], [2.32, 7.68, 9.05], [9.04, 3.43, 2.35], [10.44, 6.53, 1.99], [7.75, 1.83, 0.35], [2.66, 0.18, 1.69], [0.2, 2.36, 8.92], [4.51, 10.27, 8.16], [8.4, 7.34, 9.52], [1.98, 0.01, 9.8], [6.47, 2.08, 8.27], [3.97, 4.19, 5.16], [1.25, 4.74, 8.04], [6.37, 3.67, 2.7], [2.56, 9.21, 6.1], [5.63, 7.51, 9.15], [0.07, 8.42, 0.2], [5.82, 4.79, 7.49], [3.24, 6.0, 7.1], [9.96, 10.0, 8.87], [1.14, 2.87, 0.98], [10.22, 0.42, 1.07], [0.56, 1.47, 3.99], [7.7, 9.09, 0.92], [4.41, 9.06, 3.42], [6.22, 2.39, 5.5], [9.0, 1.61, 6.52], [2.32, 7.89, 1.57], [9.27, 4.78, 0.14], [8.43, 0.99, 3.85], [3.75, 4.77, 9.92], [3.63, 2.49, 7.57], [4.29, 5.43, 1.99], [1.48, 4.75, 2.88], [1.29, 5.44, 10.49], [8.7, 4.62, 7.84], [7.24, 10.05, 9.26]], "Zn": [[9.78, 1.58, 2.58], [10.13, 2.66, 5.25], [0.78, 1.43, 10.53], [6.86, 2.05, 3.7], [1.82, 3.08, 3.83], [9.4, 8.5, 4.16], [5.96, 1.39, 0.7], [0.97, 9.13, 9.24], [3.1, 0.31, 7.1], [7.6, 3.12, 6.81], [1.65, 2.65, 7.51], [8.65, 0.0, 10.62], [10.16, 0.9, 7.86], [10.67, 4.35, 1.64], [9.32, 5.73, 6.16]]}}, "density": {"method": "The volume that VASP's r²SCAN+rVV10 gave after the learned potential's quench.", "known_error": "It was 4% from the measured density (root mean square) in 45 oxide glasses and dense films.", "g_per_cm3": 6.07}, "thermal_conductivity": {"method": "Calculated by the harmonic theory of Allen and Feldman, in r²SCAN+rVV10 without spin, by our plane-wave PAW DFT code. That relaxed the cell's atoms again at its volume, to 0.003 eV/Å, and found its force constants by perturbation theory, at 500 eV and Γ. They were interpolated to 4×4×4 wavevectors, with the long-ranged forces of the Born charges. A mode's diffusivity sums its couplings to the others by the heat flux, and we gave that sum's delta function a Gaussian's standard deviation of 0.98 meV, which is four spacings of the lower half of the modes. The modes have Bose–Einstein statistics, and the structure is frozen at every temperature. Anharmonicity, the long free paths of sound waves, any electrons' heat and a film's interfaces are left out.", "known_error": "It usually reads low, and it failed its check on films. For about 55 bulk oxide glasses at room temperature, it gave a median 0.8 of the measured value, and 0.65 to 1.1 for eight in ten. About a quarter of those were measured as diffusivities, which we multiplied by our own heat capacities. For 19 oxide and nitride films the median was 0.8 too, but that range was 0.5 to 1.6, and it predicted the changes between one laboratory's films no better than assuming none. In–Zn and In–Ga–Zn oxides read 0.45 to 0.75, and no oxide of Hf or Zr could be checked. Other temperatures are nearly unchecked, and the cold values can be much lower still, as Si₃N₄'s was at 100 K.", "at_300_k_w_per_m_k": 0.815, "along_x_y_and_z_at_300_k_w_per_m_k": [0.858, 0.775, 0.814], "by_temperature_w_per_m_k": {"100 K": 0.478, "150 K": 0.616, "200 K": 0.709, "250 K": 0.772, "300 K": 0.815, "400 K": 0.868, "500 K": 0.896, "600 K": 0.913}}, "dielectric_response": {"method": "Perturbation theory in r²SCAN+rVV10 by our DFT code, on a shifted 2×2×2 mesh, with the ions' part from the harmonic modes at Γ. One soft mode can dominate that part in a cell.", "known_error": "These weren't themselves checked against measurements. In 356 oxide cells both constants were a median 2% above those of a method in VASP, whose static constant erred by about 25% against measured oxides. That one was 1.6 to 1.8 times too high for five of nine films with much La or Zr, and only 0.4 to 0.6 of the four highest measured constants, those of Nb₂O₅, SrTa₂O₆, LaLuO₃ and a bismuth borate.", "electronic_dielectric_constant": 4.2, "static_dielectric_constant": 16.5, "mean_born_charges_e": {"Ga": 2.91, "In": 3.25, "O": -2.08, "Zn": 2.16}}, "notes_on_the_results": {"remarks": ["1 of the 6 melts showed Bragg peaks at first, and ended amorphous only when cooled again, faster."]}, "run_times": ["r²SCAN+rVV10 relaxation, perturbation theory with a field and Allen–Feldman sums in our DFT code (100 atoms): 661 s on 16 vCPUs (AMD EPYC)."]}